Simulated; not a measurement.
{"formula": "MgAl2TeO6", "space_group": "C2/c", "property": "effective masses", "method": {"name": "r²SCAN without spin–orbit coupling or phonons, as the bare bands' conductivity masses, averaged over each edge's carriers at 300 K", "program": "The DFT code and BoltzTraP2 26.3.1", "known_error": "In our tests against HSE06 with spin–orbit coupling, r²SCAN's mean masses were 8% off for the electrons of 12 semiconductors and 13% off for the holes of nine, which were mostly too light."}, "notes": ["A carrier's mass is the harmonic mean over directions.", "The distance to the next band is the least at one k-point, among the states within 0.1 eV of the edge.", "Spin–orbit coupling on its heavy atoms can change the masses markedly.", "Coordinates of k are in the reciprocal axes of the conventional cell.", "The remaining notes are on the crystal's structure and ground state.", "The gap in r²SCAN is typically 20 to 30% too narrow, by our tests."], "structure": {"cell": {"a": 10.083, "b": 8.618, "c": 5.475, "beta": 104.35}, "sites": [["Mg", "4e", 0, 0.0938, 0.25], ["Al", "8f", 0.2089, 0.405, 0.2597], ["Te", "4e", 0, 0.7186, 0.25], ["O", "8f", 0.1047, 0.1087, 0.6469], ["O", "8f", 0.1198, 0.2398, 0.1125], ["O", "8f", 0.1653, 0.4454, 0.54]], "relaxed_in": "r²SCAN", "starting_structure": "a calculated one from the Alexandria database"}, "values": {"electron_mass_mₑ": 1.4, "electron_masses_by_direction_mₑ": {"at 12° from c": 0.98, "along b": 1.2, "at 12° from the normal to the bc plane": 3.5}, "electron_density_of_states_mass_mₑ": 1.5, "effective_density_of_conduction_states_at_300_K_per_cm3": 4.6e+19, "conduction_bottom_at": "zone-boundary point k = (1, 0, 0)", "distance_to_the_next_conduction_band_eV": 0.75, "hole_mass_mₑ": 2.9, "hole_masses_by_direction_mₑ": {"at 24° from [101]": 1.5, "along b": 5.2, "at 10° from [10−1]": 6.9}, "hole_density_of_states_mass_mₑ": 6.3, "effective_density_of_valence_states_at_300_K_per_cm3": 4e+20, "valence_top_at": "near k = (0.49, 0, 0.24)", "distance_to_the_next_valence_band_eV": 0.0}, "ground_state": {"method": "r²SCAN", "program": "dft", "energy_above_hull_meV_per_atom": 72, "magnetic_order": "none"}, "run_times": {"this_property": ["r²SCAN single point with band energies, 5 runs (20 atoms, 48 k-points): from 10 s (bands at 78 k-points) to 25 s (bands at 320 k-points) on 16 vCPUs (AMD EPYC), summing to 81 s.", "BoltzTraP2, band interpolation and Boltzmann transport (20 atoms, 3 bands, 599 irreducible k-points): 11 s on 4 vCPUs (AMD EPYC).", "Together these used 22 vCPU-minutes."]}}